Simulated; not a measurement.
{"formula": "Cu2GaAl2", "space_group": "Pmmn", "property": "Bader charges", "method": {"name": "r²SCAN, with Bader's analysis of the density", "program": "our DFT code", "known_error": "In our tests on over 100 crystals, our DFT code's and VASP's mean charges of an element differed by 0.01 e in the median, and by about 0.3 e at most, in perchlorates, where our DFT code's match a calculation with all the electrons."}, "notes": ["Sites are numbered by element in the order of the structure's list, and are given only where an element's atoms differ by 0.05 e or more.", "A Bader charge is not an oxidation state: in a salt it's usually smaller, and in an alloy it also counts how the atoms share the space.", "Our own script averages the atoms' charges, and gives any maximum of the density on a bond between two like atoms of a non-metal or metalloid to those atoms.", "Electrons between the atoms, as in an electride, count as an atom's unless the density has a maximum there."], "structure": {"origin_choice": 2, "cell": {"a": 4.113, "b": 4.131, "c": 8.579}, "sites": [["Cu", "2a", 0.25, 0.25, 0.0037], ["Cu", "2a", 0.25, 0.25, 0.3366], ["Ga", "2b", 0.25, 0.75, 0.8222], ["Al", "2b", 0.25, 0.75, 0.1777], ["Al", "2b", 0.25, 0.75, 0.5004]], "relaxed_in": "r²SCAN", "starting_structure": "a calculated one from the Alexandria database"}, "values": {"mean_charges_e": {"Cu": -1.54, "Ga": -0.05, "Al": 1.56}, "charges_of_unlike_sites_e": {"Cu1": -0.82, "Cu2": -2.26, "Al1": 1.49, "Al2": 1.63}, "mean_basin_volumes_Å3": {"Cu": 19.5, "Ga": 16.0, "Al": 8.9}}, "ground_state": {"method": "r²SCAN", "program": "our DFT code", "energy_above_hull_meV_per_atom": 33, "magnetic_order": "none"}, "run_times": {"this_property": ["Our DFT code, r²SCAN single point with Bader charges (10 atoms, 600 k-points): 45 s on 4 vCPUs (AMD EPYC)."]}}